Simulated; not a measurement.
{"formula": "Ag2Mn3(P2O7)2", "space_group": "P-1", "property": "orbital make-up of the electronic states", "method": {"name": "r²SCAN+U (U = 1.7 eV on Mn), with Löwdin's projections of the states", "program": "our DFT code", "known_error": "In our tests on eleven compounds of Cr to Ni, VASP's U, which acts on other orbitals than our DFT code's, gave the d states 1 to 9 points more of the valence edge, in one made the lowest empty state another band's, and moved the d states' centre up by up to 0.4 eV and the anion's p down by up to 0.6 in the five where those were compared, while another choice of orbitals often changes a share by 10 to 60% of itself."}, "notes": ["Our DFT code projects the states on free atoms' orbitals, made orthogonal by Löwdin's method, and our own script averages over energy, so counts and shares are approximate.", "A shell's centre is the mean energy of the middle 80% of its filled states, over all its element's atoms, and its marks are the means around their 10% and 90% points. Its count includes its share of the bonds, so a formally empty shell has one too.", "Energies are from the valence-band top, and states are counted down to −12 eV. A shell may have gaps between its marks, so its centre is a mean and needn't be a level. Weight in a distant band can pull a mark far out, and the centre too.", "The U lowers the filled states of the shell that it acts on and raises the empty ones, so these figures depend on its size.", "The shares of the highest filled and the lowest empty state are means over any states that are degenerate with them. Those within 0.3 eV can differ, since a flatter band nearby can outweigh that state.", "The remaining notes are on the crystal's structure and ground state.", "In our tests on oxides of divalent Mn or Ni, the gap in r²SCAN with a U was mostly too narrow, by up to 1.8 eV.", "r²SCAN+U can choose the wrong magnetic order, or give one to a crystal that really has none."], "caution": "Some of these results are doubtful; see the notes after them.", "structure": {"cell": {"a": 5.401, "b": 6.603, "c": 16.377, "alpha": 80.62, "beta": 81.73, "gamma": 72.74}, "sites": [["Ag", "2i", 0.082, 0.2785, 0.3711], ["Ag", "2i", 0.3876, 0.7396, 0.5227], ["Mn", "2i", 0.2404, 0.0326, 0.1633], ["Mn", "2i", 0.3344, 0.7105, 0.9253], ["Mn", "2i", 0.4833, 0.3736, 0.6937], ["P", "2i", 0.0874, 0.237, 0.583], ["P", "2i", 0.1257, 0.557, 0.1801], ["P", "2i", 0.222, 0.2178, 0.9603], ["P", "2i", 0.3319, 0.9056, 0.7195], ["O", "2i", 0.0188, 0.6762, 0.0938], ["O", "2i", 0.0788, 0.1585, 0.044], ["O", "2i", 0.1096, 0.0532, 0.6626], ["O", "2i", 0.0959, 0.472, 0.7566], ["O", "2i", 0.1741, 0.8578, 0.801], ["O", "2i", 0.1902, 0.1235, 0.5061], ["O", "2i", 0.2026, 0.6492, 0.4108], ["O", "2i", 0.2558, 0.3784, 0.5937], ["O", "2i", 0.2746, 0.6996, 0.2038], ["O", "2i", 0.3107, 0.3445, 0.1581], ["O", "2i", 0.368, 0.3803, 0.964], ["O", "2i", 0.3936, 0.0244, 0.9202], ["O", "2i", 0.4658, 0.7115, 0.6735], ["O", "2i", 0.4772, 0.9684, 0.2742]], "relaxed_in": "r²SCAN+U (U = 1.7 eV on Mn)", "starting_structure": "a measured one from the Crystallography Open Database"}, "values": {"filled_shells": {"Ag 4d": {"electrons_per_atom": 9.9, "centre_eV": -1.65, "lower_mark_eV": -3.4, "upper_mark_eV": -0.6}, "Mn 3d": {"electrons_per_atom": 5.2, "centre_eV": -2.05, "lower_mark_eV": -4.9, "upper_mark_eV": -0.3}, "P 3p": {"electrons_per_atom": 1.1, "centre_eV": -6.52, "lower_mark_eV": -10.2, "upper_mark_eV": -3.2}, "O 2p": {"electrons_per_atom": 5.1, "centre_eV": -4.21, "lower_mark_eV": -7.7, "upper_mark_eV": -1.4}}, "shares_within_0.3_eV_of_the_valence_band_top_percent": {"Mn 3d": 50, "O 2p": 39, "Ag 4d": 7, "P 3p": 1, "the rest": 4}, "shares_within_0.3_eV_of_the_conduction_band_bottom_percent": {"O 2p": 9, "Ag 4d": 2, "the rest": 88}, "shares_of_the_highest_filled_state_percent": {"Mn 3d": 49, "O 2p": 40, "Ag 4d": 7, "P 3p": 1, "the rest": 3}, "shares_of_the_lowest_empty_state_percent": {"O 2p": 7, "Ag 4d": 2, "the rest": 90}}, "ground_state": {"method": "r²SCAN+U", "program": "our DFT code", "energy_above_hull_meV_per_atom": 0, "magnetic_order": "antiferromagnetic"}, "notes_on_the_results": {"notes": ["What a shell has below the lowest energy that is counted, as in the 2s bands of N, O and F, is left out, so its count can be short. That limit may run through a band here, so the marks and centres of P 3p may depend on it.", "The rest of the states lies in shells that aren't named, such as most elements' outer s, or in no orbital, as between the atoms. At the conduction-band bottom it is so large that the named shells are a poor description. Most metals' empty p shells aren't projected on, so their neighbours' counts and shares take in part of that weight."]}, "run_times": {"this_property": ["Our DFT code, r²SCAN+U single point with density of states (92 atoms, 36 k-points, 192-point k-mesh for the density of states, spin-polarised): 27 min on 16 vCPUs (AMD EPYC)."]}}